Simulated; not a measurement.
{"formula": "In5Se", "space_group": "C2/m", "property": "plasma frequency and Fermi velocity", "method": {"name": "r²SCAN", "program": "The DFT code and BoltzTraP2 26.3.1", "known_error": "In our tests on 28 metals, its plasma frequencies missed the measured ones by 13% in the median and were mostly too high, most of all in the magnets Fe and FeSn, at 1.7 and 2.6 times the measured."}, "notes": ["BoltzTraP2 interpolated the bands from 2570 irreducible k-points. The sums over the Fermi surface are at 300 K, without spin–orbit coupling. The plasma frequency is Drude's, unscreened. All electrons are taken to have one mean free path λ, which isn't calculated. Correlations that make electrons heavier are left out."], "structure": {"cell": {"a": 12.492, "b": 3.883, "c": 7.999, "beta": 121.28}, "sites": [["In", "2a", 0, 0, 0], ["In", "4i", 0.1531, 0, 0.8052], ["In", "4i", 0.342, 0, 0.6672], ["Se", "2d", 0, 0.5, 0.5]], "relaxed_in": "r²SCAN", "starting_structure": "a calculated one from the Alexandria database"}, "values": {"plasma_frequency_eV": 5.19, "rms_fermi_velocity_1e5_m_per_s": 9.11, "resistivity_times_mean_free_path_1e-16_ohm_m2": 17.7, "lowest_plasma_frequency_eV": 4.4, "highest_plasma_frequency_eV": 5.93, "resistivity_times_mean_free_path_along_best_axis_1e-16_ohm_m2": 14.3, "resistivity_times_mean_free_path_along_worst_axis_1e-16_ohm_m2": 23.0}, "ground_state": {"method": "r²SCAN", "program": "dft", "energy_above_hull_meV_per_atom": 74, "magnetic_order": "none"}, "notes_on_the_results": {"notes": ["The plasma frequency is 5.93 eV at 10° from a, 5.14 along b and 4.40 at 10° from the normal to the ab plane, with a root mean square of 5.19. On their own k-mesh, these sums have 0.34 states per eV and atom at the Fermi level.", "The resistivity times λ is 14.3 × 10⁻¹⁶ Ω m² at 11° from a, 18.0 along b and 23.0 at 11° from the normal to the ab plane, with a harmonic mean of 17.7.", "The remaining notes are on the crystal's structure and ground state.", "The crystal's relaxation began in space group Cm with 6 atoms in the primitive cell, and ended within 0.03 Å of the higher symmetry of space group C2/m."]}, "run_times": {"this_property": ["r²SCAN single point with band energies (6 atoms, 288 k-points, bands at 128 k-points): 37 s on 4 vCPUs (AMD EPYC).", "r²SCAN single point with band energies, 6 runs (6 atoms, 288 k-points): from 14 s (bands at 320 k-points) to 62 s (bands at 2,570 k-points) on 16 vCPUs (AMD EPYC), summing to 2.8 min.", "BoltzTraP2, band interpolation and Boltzmann transport, 4 runs (6 atoms, 5 bands): from 13 s (128 irreducible k-points) to 40 s (2,570 irreducible k-points) on 4 vCPUs (Intel Xeon), summing to 80 s.", "Together these used 53 vCPU-minutes."]}}